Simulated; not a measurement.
{"formula": "AlN", "crystal": "AlN", "space_group": "P6_3mc", "property": "how much a point defect lowers the lattice thermal conductivity", "of": {"defect": "P between the atoms", "charge": 5, "unpaired_electrons": 0, "masses_amu": {"P": 31.0}, "1e20_per_cm3_as_percent_of_the_atoms": 0.1}, "series": ["Defects between the atoms in AlN, at a charge of +5, as scatterers of heat", "P between the atoms in AlN, at each charge, as a scatterer of heat", "P between the atoms in different crystals, at a charge of +5, as a scatterer of heat"], "method": {"programs": "VASP 6.6.1 for the forces, phono3py 4.13 for three-phonon scattering and the Boltzmann equation, FourPhonon 1.3 for four-phonon scattering, and our own scripts for the sum over the three lowest branches, isotope scattering (by Tamura's formula), relaxations, force constants and T-matrix", "steps": ["The defect's spin and starting structure were taken from a separate search of ours in VASP, among several structures. ", "It was relaxed in r²SCAN in supercells of 72 and 192 sites, and from r²SCAN's structure in HSE06 and in PBEsol in 72, each at that method's own lattice constants, in a uniform background charge. Since one k-point can distort a defect in the small supercell, r²SCAN relaxed it there with 3 symmetric ones, and the force that one alone then leaves was taken out of the other two methods' relaxations. Its distances and stretching constants are given for the large supercell in r²SCAN, and for the small one in the other two.", "In each of those, force constants were calculated for the guest and its first neighbours, and for any far-moved or spin-bearing atoms and their neighbours, by moves of ±0.02 Å, with symmetry used for equivalent atoms. HSE06 and PBEsol take the change from the small supercell to the large one from r²SCAN. Further out, to about 9 Å, the change in the force constants comes from the defect's strain and the pure crystal's third-order constants.", "Each phonon's rate of scattering is the T-matrix's, which holds to all orders for one defect in an endless crystal (after Mingo and others, 2010). It's averaged over the defect's orientations, multiplied by the concentration, and added to the phonon's other rates. A rate that is given for a frequency is a weighted mean over the phonons within about 12% of it, each scaled to it as the fourth power (or within about 20% and as the square, for the pure crystal's). So near a sharp resonance it can be far from the rate at that very frequency. Mass and bonds interfere, so their separate parts don't add up to the whole. A resonance here is a frequency at which one scattering channel's phase shift rises through an odd multiple of π/2, where that channel scatters as strongly as it can. It may be sharp or very broad, and is counted only if the shift goes on by at least 0.1π before it falls back. The shifts are found with the crystal's spectrum smoothed over about 0.2% of its highest frequency, so a resonance that needs a sharper feature of that spectrum, such as a flat band's edge, isn't counted. In 200 tests on coarser grids of frequencies and wavevectors, 96% gave the same result within 3%. In the others the lowest resonance moved by up to 60%, or was found on only one grid.", "The pure crystal was relaxed in each method, at 0 K and with no thermal expansion. HSE06's was relaxed in r²SCAN with the hybrid's change in the forces and stress added, as found in a supercell of 72 atoms.", "Its harmonic force constants come from moving each atom by ±0.02 Å, in r²SCAN in a supercell of 192 atoms. HSE06's and PBEsol's are those, plus the method's own difference from r²SCAN in 72 atoms. Each supercell has one k-point, away from Γ, and a cutoff of 420 eV. The dipoles' long-range part has VASP's Born charges in PBEsol, and the electronic permittivity in r²SCAN from our DFT code. It's multiplied by 1.01 in HSE06 and 0.92 in PBEsol, as fitted to their distant force constants.", "Its third- and fourth-order constants were fitted to the forces in small, randomly shaken supercells, in r²SCAN and in PBEsol. HSE06 has no fit of its own. It takes r²SCAN's, with the third order multiplied by 0.99, the ratio of the two methods' cubic forces in one shaken supercell.", "The conductivity is the lattice's alone, with three-phonon, four-phonon and natural isotope scattering, and is a mean over directions unless one is named. Relaxation times were summed over a mesh of 10,625 wavevectors, except in the three lowest branches, which our own script summed over 6,000 distinct ones that crowd towards Γ. There the three- and four-phonon rates are interpolated, with the three-phonon ones near Γ calculated on meshes two and four times as fine. For longer waves than were calculated, both are taken to fall as the square of the frequency. What the full solution of the Boltzmann equation adds to the relaxation times' result was taken from a mesh of 2,025 wavevectors, and the tunnelling between branches was added."], "known_error": "This method missed our pass mark against measurements at 300 K. For 11 impurities that give few free carriers, r²SCAN's added thermal resistivity is typically off by a factor of 1.6, either way, where the mark was 1.5. The worst three are off by 2.5 to 3, and the conductivity itself typically by 22%. Of 21 pairs of their samples that differ clearly, 15 are in the right order. A twelfth impurity gave no result. No interstitial is in that check. It's much worse for dopants that give free carriers. For five in Si, 3C-SiC and GaN, the measured added resistivity is typically four times r²SCAN's, and can be far more, probably because the carriers' own scattering is left out. So these values aren't those of a crystal with that many free carriers. The change in the force constants is cut off beyond the nearest atoms, in every method alike. Against r²SCAN's own forces for a frozen sound wave, on ten dopants, that put the bonds' part of the scattering off by about 10% in the middle of the acoustic band, and by a typical factor of 1.5 (2.7 at worst) at the lowest frequencies tested, either way. Against published calculations of 12 defects, r²SCAN's added resistivity is within 40% for nine. For three shallow dopants it's about two to four times smaller than theirs, which we haven't explained."}, "structure": {"host": {"sites_in_r²SCAN": [["Al", "2b", 0.3333, 0.6667, 0.0017], ["N", "2b", 0.3333, 0.6667, 0.3833]], "starting_structure": "a measured one from the Crystallography Open Database"}, "the_guest's_place_in_r²SCAN_as_fractions_of_the_cell": [0.335, 0.667, 0.805], "nearby_atoms_in_r²SCAN_in_Å_from_the_guest_with_x_along_a_and_y_in_the_plane_of_a_and_b": [["P", 0.0, 0.0, 0.0], ["N", 1.37, -0.71, 0.6], ["N", 0.07, 1.54, 0.6], ["N", -1.41, -0.82, 0.3], ["N", 0.02, 0.01, -1.69], ["Al", 1.18, 0.68, 2.04], ["Al", -1.68, -0.97, -1.65], ["Al", 1.58, -0.92, -2.24], ["Al", -0.01, 1.83, -2.24], ["Al", -1.56, 2.66, 1.04], ["Al", 1.52, -2.68, 1.04], ["Al", -3.08, 0.03, 1.01], ["Al", -1.51, -2.69, 1.01], ["N", 0.05, 0.03, 3.26], ["Al", 3.22, -0.01, 0.85], ["Al", 1.6, 2.8, 0.85]]}, "notes": {"on all the methods": ["These values are for this defect alone, spread at random, with no clusters or precipitates. The higher concentrations may be far more than the crystal can dissolve.", "A charged defect comes with free carriers or with other defects that balance its charge, and their own scattering is left out, as is any heat that carriers conduct. For a shallow dopant, the free carriers can scatter more than the dopant does.", "The charge's pull on the ions is included only within the supercell. In 16 tests in r²SCAN, carrying it on to 11 Å by Coulomb's law typically raised the added resistivity by about 10% (from −4 to +21%), so it's probably a little low here, unless other charges screen that pull. The rates at the lowest frequencies typically rose by half, and at most nearly threefold, while some others fell. In 56 more tests it moved the lowest resonance by over 10% in about a tenth, and at most by a factor of two.", "Spin–orbit coupling is left out.", "In r²SCAN, the added resistivity at 1e20 per cm³ changes by 2.2% without the finest mesh of wavevectors, by relaxation times.", "The pure crystal's own force constants and scattering rates were calculated once beforehand, in 203 core-hours, which the runs below leave out.", "VASP prints its BRMIX warning once in a charged cell's first, rough run, since that starts from neutral atoms' density. That one is harmless."], "on r²SCAN": ["So only the large supercell's force constants are used."]}, "run_times": ["r²SCAN relaxation in VASP, 3 runs (73 to 193 atoms): 433 to 1,595 s each on 32 vCPUs (AMD EPYC, Intel Xeon).", "r²SCAN relaxation in VASP (73 atoms): 59 s on 16 vCPUs (Intel Xeon).", "r²SCAN force constants in VASP, 2 runs (73 atoms): 1,667 to 2,566 s each on 16 vCPUs (AMD EPYC).", "the change in the force constants, and the supercell's stability, 8 runs: 1 to 2 s each on 4 vCPUs (AMD EPYC, Intel Xeon).", "r²SCAN force constants in VASP, 9 runs (193 atoms): 1,232 to 3,008 s each on 32 vCPUs (AMD EPYC, Intel Xeon).", "the T-matrix, and the Boltzmann equation in phono3py: 326 s on 16 vCPUs (AMD EPYC).", "the scattering's phase shifts, for any resonances: 68 s on 16 vCPUs (Intel Xeon).", "HSE06 relaxation in VASP (73 atoms): 465 s on 16 vCPUs (AMD EPYC).", "HSE06 force constants in VASP, 4 runs (73 atoms): 1,783 to 2,544 s each on 16 vCPUs (AMD EPYC).", "PBEsol relaxation in VASP (73 atoms): 128 s on 16 vCPUs (AMD EPYC).", "PBEsol force constants in VASP (73 atoms): 2,531 s on 16 vCPUs (AMD EPYC)."]}